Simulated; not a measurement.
{"formula": "Rb2TbScTe4", "space_group": "P2/m", "property": "point defect", "of": {"defect": "Ce on Tb's site"}, "method": {"name": "r²SCAN+rVV10 supercell at one k-point, searched from several starting structures in PBEsol, corrected for its size, and set against HSE06's band edges", "program": "VASP 6.6.1, with our DFT code for the band edges and the permittivity, and pydefect 0.10.1 for the correction", "known_error": "Levels of a 4f shell weren't checked against measurement, but in r²SCAN Eu's lay 1.1 and 2.9 eV nearer the valence band, in two crystals, than an empirical model of spectra puts them; formation energies were 0.5 eV off for Schottky and Frenkel pairs, nearly all in halides, and a like calculation of neutral oxygen vacancies was 0.8 eV off."}, "notes": ["Charges from +1 to −1 were calculated, in a supercell of 48 atoms whose images lie 9.8 Å apart. There, at one mean-value k-point, away from Γ, VASP relaxed eleven defect structures with PBEsol, and then, with r²SCAN+rVV10, the best at each charge that the defect held. A relaxation stops, often at its first step in the second functional, once it is predicted to gain under 4 meV more in the first or 8 meV in the second, and that gain is counted. One that runs out of steps may have up to 50 meV left. The size correction (after Kumagai and Oba) uses a static permittivity of 7.8 to 15.7 by axis.", "Where Ce has a partly filled d or f shell, its levels are less sure, since r²SCAN misplaces such a shell. Spin–orbit coupling is left out, though it is strong in the f shell of Ce.", "Only the nearest neighbours are listed, so longer bonds may be left out.", "The remaining notes are on the crystal's structure and ground state.", "Tb is calculated as trivalent, with its 4f electrons held in the core, so their moment and levels are left out. Its PAW file is pslibrary's, regenerated with an added f projector that was set by agreement with VASP.", "The gap in r²SCAN+rVV10 is typically 20 to 30% too narrow, by our tests."], "structure": {"cell": {"a": 7.626, "b": 4.399, "c": 8.792, "beta": 106.77}, "sites": [["Rb", "1a", 0, 0, 0], ["Rb", "1e", 0.5, 0.5, 0], ["Tb", "1f", 0, 0.5, 0.5], ["Sc", "1g", 0.5, 0, 0.5], ["Te", "2m", 0.2438, 0, 0.6996], ["Te", "2n", 0.2789, 0.5, 0.3059]], "relaxed_in": "r²SCAN+rVV10", "starting_structure": "a calculated one from the Alexandria database"}, "values": {"host_band_gap_eV": 1.72, "stable_charges": [1, 0], "transition_levels": [{"charges": "+1/0", "above_valence_band_eV": 0.25, "below_conduction_band_eV": 1.46}], "formation_energy_with_fermi_level_at_valence_band_top_eV": {"+1": -0.12, "0": 0.14}, "formation_energy_with_fermi_level_in_mid_gap_eV": 0.14, "growth_for_these_energies": {"favours_the_defect": "most", "chemical_potentials_from_elements_at_0_K_eV": {"Ce": -4.43, "Tb": -4.41}, "in_equilibrium_with": ["the phases into which the crystal would decompose, in its place", "solid RbTbTe₂ (structure by analogy)", "solid RbCeTe₂ from the Materials Project"]}, "unpaired_electrons_outside_4f_shells": {"+1": 0, "0": 1}, "capture_of_a_carrier": {"charge_before": 1, "captures": "electron", "zero_phonon_line_eV": 1.46, "relaxation_energy_eV": 0.34, "mean_phonon_energy_meV": 17, "huang_rhys_factor": 20.3, "classical_barrier_to_nonradiative_capture_eV": 0.92, "emission_peak_if_radiative_eV": 1.12, "emission_width_at_300_K_eV": 0.32}}, "ground_state": {"method": "r²SCAN+rVV10", "program": "our DFT code", "energy_above_hull_meV_per_atom": 8, "magnetic_order_without_4f_moments": "none"}, "notes_on_the_results": {"notes": ["Aligned by the mean electrostatic potential, HSE06's valence-band top lies 0.19 eV below r²SCAN+rVV10's, and its conduction-band bottom 0.24 eV above r²SCAN+rVV10's, whose gap is 1.28 eV with the supercell's settings. Spin–orbit coupling is left out, and may narrow that gap by up to a few tenths of an eV. The 4f electrons of Tb are held in the core, so any band edge, level or trapping that they would bring is left out. Unless it is said below, a deep level stays put while those edges move, so its depth changes by that edge's shift.", "At a charge of +1, it has 6 Te at 3.07 Å, where Tb had 6 Te at 3.08 Å. At a charge of 0, with one unpaired electron and 96% of the atoms' spin on one Ce, it has 6 Te at 3.16 Å, where Tb had 6 Te at 3.08 Å.", "These energies put the crystal 8 meV per atom above its competing phases of other formulas, which is within the functional's error, so it is taken as level with them, which narrows the chemical potentials' range or fixes them.", "At a charge of +1 the defect can capture an electron from the conduction-band bottom, which frees 1.46 eV. The atoms then move, by 2.8 amu^½ Å in mass-weighted distance, and give 0.34 eV to phonons, so the emission peaks at 1.12 eV. Of that relaxation, 0.12 eV is the correction for the cell's size, mostly for the ions' polarisation beyond it. The motion and its forces are only those within the cell. By the forces that set off that motion, the phonons' mean energy is 17 meV, and so the Huang–Rhys factor is 20. That makes the band 0.18 eV wide at half its height in the cold, and 0.32 eV at 300 K. The two states' parabolas cross 0.92 eV up, which is the classical barrier to capture without light. Any error in HSE06's gap passes into these energies. Stiff modes rule the phonons' mean energy, so the Huang–Rhys factor is a lower bound. This isn't the light of a transition within Ce's own d or f shells, which wasn't calculated. In our tests in GaN, this method's emission peaks were 0.15 to 0.9 eV too low.", "With the Fermi level less than 0.12 eV above the valence-band top its energy is below zero, so it would form until it had pushed the Fermi level back."]}, "run_times": {"this_property": ["Our DFT code, r²SCAN single point, 2 runs (8 atoms): 7 s (36 k-points) and 17 s (140 k-points) on 4 vCPUs (Intel Xeon).", "Our DFT code, r²SCAN single point with band energies (8 atoms, 36 k-points, bands at 96 k-points): 14 s on 16 vCPUs (Intel Xeon).", "Our DFT code, r²SCAN single point with band energies, 2 runs (8 atoms): 12 s (36 k-points, bands at 21 k-points) and 13 s (72 k-points, bands at 4 k-points) on 4 vCPUs (Intel Xeon).", "Our DFT code, HSE06 single point with band energies (8 atoms, 48 k-points, bands at 1 k-point): 1.9 min on 16 vCPUs (Intel Xeon).", "Our DFT code, r²SCAN DFPT Γ-point phonons, permittivity and Born charges with their ground state (8 atoms, 80 k-points, 384-point k-mesh for the field's response in a reduced basis, 672-point k-mesh for the sum of the electric susceptibility): 9.0 min on 16 vCPUs (Intel Xeon).", "pydefect, finite-size charge corrections, 12 runs: 2 to 3 s each on 4 vCPUs (AMD EPYC), summing to 29 s.", "Its runs, timed or not, include those on the perfect crystal, and any on an element, but not those behind its hull of competing phases."]}}